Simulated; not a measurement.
{"series": "Cu(Me-amd)* → Cu(CH3NC(CH3)NCH2)* + H* (Me-amd is N,N'-dimethylacetamidinate, C4H9N2), on the clean faces of conductors", "what_changes": "the face", "about": "These values are gathered from the members' own records, and the series may have further members that aren't given here. A pair of members is compared in the methods that have both. The methods disagree on it if two put it in opposite orders, each by more than any stated margin, and it's otherwise too close to tell if one is within that margin. Signs are counted likewise. A percentage is null where the mean size is within the margin. Agreement between methods doesn't show that they're right.", "quantities": [{"quantity": "the reaction's energy, in eV", "methods_and_checks": ["Plane-wave PAW DFT. rev-vdW-DF2 made the structures and vibrations, from starts that learned potentials proposed, and r²SCAN+rVV10, optB88-vdW and RPBE are single points on those structures. optB88-vdW is close kin to rev-vdW-DF2, so their agreement shows little, and RPBE has no dispersion, so it binds large fragments too weakly. A star marks what is adsorbed. Each fragment is alone in its cell on a clean face, where a film that grows is crowded and rough. Energies are electronic, with no zero-point energy unless they say so. Against 9 binding energies of H, O and small molecules on Ru, Rh and Ir, derived from measurements, the mean absolute error was 0.33 eV (29% of the mean size) in rev-vdW-DF2, 0.49 (43%) in r²SCAN+rVV10, 0.33 (29%) in optB88-vdW and 0.29 (25%) in RPBE. In rev-vdW-DF2, all of them were too strong. RPBE's error is mostly that of NH₃ and two alkanes, which it binds too weakly or not at all. In rev-vdW-DF2, 7 differences between them of over 0.2 eV (0.61 on average) were 25% off, and 100% had the right sign. So rev-vdW-DF2 missed our pass mark (0.2 eV and 25%, with differences under 50% off and 85% right in sign). Trends between faces are barely tested. No measured case had a halogen, a precursor or a large ligand, or was on Mo or a compound. In all 26 whole reactions that were checked against tabulated enthalpies (of metal halides, carbonyls and RuO₄), all four methods put the way from the gaseous precursor to the film too far uphill, by a mean 1.6 to 1.9 eV a molecule (47% to 57% of the mean size). Their spread doesn't show this error, and how it's shared among the steps is unknown."], "members": [{"member": "Cu(111)", "rev-vdW-DF2": 0.6, "r²SCAN+rVV10": 0.45, "optB88-vdW": 0.71, "RPBE": 0.49}, {"member": "η₂-CuAl(001)", "rev-vdW-DF2": 0.0, "r²SCAN+rVV10": 0.11, "optB88-vdW": -0.08, "RPBE": 0.13}, {"member": "θ-CuAl₂(001)", "rev-vdW-DF2": 0.19, "r²SCAN+rVV10": 0.27, "optB88-vdW": 0.12, "RPBE": 0.26}], "agreement": {"margin": 0.05, "all methods but RPBE": {"on_each_member's_sign": {"agree": 2, "disagree": 1}, "on_each_pair's_order": {"agree": 3, "disagree": 0}}, "all methods": {"on_each_member's_sign": {"agree": 2, "disagree": 1}, "on_each_pair's_order": {"agree": 3, "disagree": 0}}, "r²SCAN+rVV10 against rev-vdW-DF2": {"on_each_member's_sign": {"agree": 2, "disagree": 0, "too_close_to_tell": 1}, "on_each_pair's_order": {"agree": 3, "disagree": 0}, "mean_difference": 0.0133, "mean_absolute_difference_as_percent_of_the_mean_size": 43.0, "mean_absolute_difference_in_changes_between_members_as_percent_of_their_mean_size": 43.3}, "optB88-vdW against rev-vdW-DF2": {"on_each_member's_sign": {"agree": 2, "disagree": 0, "too_close_to_tell": 1}, "on_each_pair's_order": {"agree": 3, "disagree": 0}, "mean_difference": -0.0133, "mean_absolute_difference_as_percent_of_the_mean_size": 32.9, "mean_absolute_difference_in_changes_between_members_as_percent_of_their_mean_size": 31.7}, "RPBE against rev-vdW-DF2": {"on_each_member's_sign": {"agree": 2, "disagree": 0, "too_close_to_tell": 1}, "on_each_pair's_order": {"agree": 3, "disagree": 0}, "mean_difference": 0.03, "mean_absolute_difference_as_percent_of_the_mean_size": 39.2, "mean_absolute_difference_in_changes_between_members_as_percent_of_their_mean_size": 40.0}}}, {"quantity": "the barrier, as the rise from the reactants to the highest of them, the top and the products, in eV", "methods_and_checks": ["Plane-wave PAW DFT. rev-vdW-DF2 made the structures and vibrations, from starts that learned potentials proposed, and r²SCAN+rVV10, optB88-vdW and RPBE are single points on those structures. optB88-vdW is close kin to rev-vdW-DF2, so their agreement shows little, and RPBE has no dispersion, so it binds large fragments too weakly. A star marks what is adsorbed. Each fragment is alone in its cell on a clean face, where a film that grows is crowded and rough. Energies are electronic, with no zero-point energy unless they say so. Against 15 barriers of small molecules on Ru, Rh, Ir and NiAl, derived from measurements (three are those of functionals that match molecular beams, one of them RPBE), the mean absolute error was 0.41 eV (46% of the mean size) in rev-vdW-DF2, 0.50 (55%) in r²SCAN+rVV10, 0.35 (39%) in optB88-vdW and 0.16 (18%) in RPBE. On average rev-vdW-DF2 put the 7 from the gas 0.56 eV (77%) too low, the 5 splittings on the surface 0.29 eV (31%) too low and the 3 recombinations 0.28 eV (22%) too high. In rev-vdW-DF2, 29 differences between them of over 0.2 eV (0.87 on average) were 58% off, and 86% had the right sign. So rev-vdW-DF2 missed our pass mark (0.2 eV and 25%, with differences under 50% off and 85% right in sign). RPBE met it. Trends between faces are barely tested. No measured case had a halogen, a precursor or a large ligand, or was on Mo or a silicide. In all 26 whole reactions that were checked against tabulated enthalpies (of metal halides, carbonyls and RuO₄), all four methods put the way from the gaseous precursor to the film too far uphill, by a mean 1.6 to 1.9 eV a molecule (47% to 57% of the mean size). Their spread doesn't show this error, and how it's shared among the steps is unknown."], "members": [{"member": "Cu(111)", "rev-vdW-DF2": 1.01, "r²SCAN+rVV10": 1.03, "optB88-vdW": 1.06, "RPBE": 1.03}, {"member": "η₂-CuAl(001)", "rev-vdW-DF2": 1.53, "r²SCAN+rVV10": 1.62, "optB88-vdW": 1.48, "RPBE": 1.39}, {"member": "θ-CuAl₂(001)", "note": "The top moves an atom of the slab by 1.03 Å, so it doesn't simply lie on the face as that was cut.", "rev-vdW-DF2": 0.68, "r²SCAN+rVV10": 0.56, "optB88-vdW": 0.64, "RPBE": 1.3}], "agreement": {"margin": 0.05, "all methods but RPBE": {"on_each_member's_sign": {"agree": 3, "disagree": 0}, "on_each_pair's_order": {"agree": 3, "disagree": 0}}, "all methods": {"on_each_member's_sign": {"agree": 3, "disagree": 0}, "on_each_pair's_order": {"agree": 2, "disagree": 1}}, "r²SCAN+rVV10 against rev-vdW-DF2": {"on_each_member's_sign": {"agree": 3, "disagree": 0}, "on_each_pair's_order": {"agree": 3, "disagree": 0}, "mean_difference": -0.00333, "mean_absolute_difference_as_percent_of_the_mean_size": 7.1, "mean_absolute_difference_in_changes_between_members_as_percent_of_their_mean_size": 24.7}, "optB88-vdW against rev-vdW-DF2": {"on_each_member's_sign": {"agree": 3, "disagree": 0}, "on_each_pair's_order": {"agree": 3, "disagree": 0}, "mean_difference": -0.0133, "mean_absolute_difference_as_percent_of_the_mean_size": 4.3, "mean_absolute_difference_in_changes_between_members_as_percent_of_their_mean_size": 11.8}, "RPBE against rev-vdW-DF2": {"on_each_member's_sign": {"agree": 3, "disagree": 0}, "on_each_pair's_order": {"agree": 2, "disagree": 1}, "mean_difference": 0.167, "mean_absolute_difference_as_percent_of_the_mean_size": 24.2, "mean_absolute_difference_in_changes_between_members_as_percent_of_their_mean_size": 89.4}}}]}